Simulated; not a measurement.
{"formula": "Sc3Co2Zn9", "space_group": "Immm", "property": "orbital make-up of the electronic states", "method": {"name": "r²SCAN, with Löwdin's projections of the states", "program": "our DFT code", "known_error": "In our tests on 61 crystals, our DFT code and VASP agreed within 0.05 eV on a centre and 1 point on a share nine times in ten, but another choice of orbitals often changes a share by 10 to 60% of itself, and typically moves a centre by 0.1 eV, or by 0.3 for an early metal's d and 0.7 for a metal's p."}, "notes": ["Our DFT code projects the states on free atoms' orbitals, made orthogonal by Löwdin's method, and our own script averages over energy, so counts and shares are approximate.", "A shell's centre is the mean energy of the middle 80% of its filled states, over all its element's atoms, and its marks are the means around their 10% and 90% points. Its count includes its share of the bonds, so a formally empty shell has one too.", "In our tests against measurement (in arXiv:1505.05245 and arXiv:2007.11150), r²SCAN put the d states of Zn and Cd 1.6 to 3.2 eV too high.", "Energies are from the Fermi level, and states are counted down to −12 eV, or −17 for Sc 3d and Zn 3d. A shell may have gaps between its marks, so its centre is a mean and needn't be a level. Weight in a distant band can pull a mark far out, and the centre too.", "Densities of states are of both spins, and are converged to about 5%, except beside narrow peaks and in dips. Those at the Fermi level are averaged over about 0.1 eV, so beside a steep edge they take in its tail.", "The rest of the states lies in shells that aren't named, such as most elements' outer s, or in no orbital, as between the atoms. Most metals' empty p shells aren't projected on, so their neighbours' counts and shares take in part of that weight.", "The d shell of Sc is wide enough to take in part of the neighbours' states, so its weight in the filled states and at the Fermi level can be too high.", "The remaining notes are on the crystal's structure and ground state.", "r²SCAN puts the magnetic metals Cr, Fe and Co too low in energy beside many of their compounds, so one that has been made can seem unstable, most of all where that element is among its competing phases.", "r²SCAN can give a metal moments that are too large, or that the real one lacks, and can choose the wrong order."], "values": {"filled_shells": {"Sc 3d": {"electrons_per_atom": 2.2, "centre_eV": -1.75, "lower_mark_eV": -5.6, "upper_mark_eV": -0.2}, "Co 3d": {"electrons_per_atom": 8.0, "centre_eV": -1.94, "lower_mark_eV": -3.4, "upper_mark_eV": -0.6}, "Zn 3d": {"electrons_per_atom": 10.0, "centre_eV": -7.49, "lower_mark_eV": -8.0, "upper_mark_eV": -6.9}}, "states_at_the_fermi_level_per_eV_per_atom": 0.53, "mean_states_per_eV_per_atom_in_ranges_from_the_fermi_level": {"−1.5 to 0 eV": 0.7, "−0.3 to 0 eV": 0.55, "0 to 0.3 eV": 0.56, "0 to 1.5 eV": 0.53}, "shares_at_the_fermi_level_percent": {"Sc 3d": 42, "Co 3d": 24, "Zn 3d": 2, "the rest": 33}, "states_at_the_fermi_level_per_eV_per_atom_of_its_element": {"Sc 3d": 1.03, "Co 3d": 0.88, "Zn 3d": 0.013}}, "structure": {"cell": {"a": 4.195, "b": 8.865, "c": 11.592}, "sites": [["Sc", "2a", 0, 0, 0], ["Sc", "4i", 0, 0, 0.3064], ["Co", "4h", 0, 0.1677, 0.5], ["Zn", "2d", 0.5, 0, 0.5], ["Zn", "8l", 0, 0.2768, 0.1267], ["Zn", "8l", 0, 0.362, 0.3457]], "relaxed_in": "r²SCAN", "starting_structure": "a calculated one from the Alexandria database"}, "ground_state": {"method": "r²SCAN", "program": "our DFT code", "energy_above_hull_meV_per_atom": 57, "magnetic_order": "antiferromagnetic"}, "notes_on_the_results": {"notes": ["Within 1.5 eV of the Fermi level the density of states, per eV and atom and averaged over about 0.1 eV, is highest (0.87) at −1.30 eV. Within 1.5 eV of the Fermi level it is lowest (0.37) at +1.15 eV."]}, "run_times": {"this_property": ["Our DFT code, r²SCAN single point with density of states (28 atoms, 5×5×5 k-mesh, 900-point k-mesh for the density of states, spin-polarised): 7.7 min on 16 vCPUs (AMD EPYC)."]}}